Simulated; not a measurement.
{"material": "Pnma PdSi(101) on P4₂/mnm CoGa₃(001)", "family": "joints between two conductors", "design": {"substrate": "CoGa3", "film": "PdSi", "fit": 1}, "method": "One abrupt interface between two stoichiometric slabs in vacuum, at 0 K, with the film strained to the substrate. Indices are on the axes of each space group's standard setting. Each crystal was relaxed beforehand in r²SCAN+rVV10 in VASP. The learned potential PET-MAD ranked its faces and endings, and with D3 chose the arrangement, and but for magnetic metals and some other magnets set the film's thinning and inner displacements and each slab's far face, which DFT holds as they are. r²SCAN+rVV10 in our DFT code (PAW, 480 eV, dipole correction) relaxed up to 6 Å on each side of the interface, and the same atoms of each slab alone, for up to three pairs of endings. The values are those of the pair with the highest work of separation less the cost of its two cuts, which is the potential's less what the bare slabs gain in DFT.", "check_against_measurements": {"summary": "The works were compared with published values for 30 pairs. The 6 pairs of solid elements, whose values rest on estimated surface energies, were 0.27 J/m² off (root mean square), but the 24 of a metal on a carbide, nitride or boride, mostly measured as liquid drops and then raised by 28% (the median by which the solid metals' calculated surface energies exceed their liquids' measured surface tensions), were 1.3 J/m² too high on average, and their differences hardly beat predicting none (1.15 against 1.26 J/m²). The work functions of 41 faces, nearly all of elements, were 0.31 eV off, and 0.11 eV too low on average. Works between other compounds, and the distance, are unchecked. About a fifth of the library was added after this comparison: most of its magnets, ordered alloys and semimetals, every crystal of over 24 atoms, and those with Pr, Nd or a noble gas.", "properties": {"work of separation": {"bar": "missed, with an error in a change of 1.18 J/m², against a bar of 0.45 and 1.44 for predicting no change", "least_change_taken_as_resolved": "1.45 J/m²"}, "contact potential": {"bar": "missed, with an error in a change of 0.41 eV, against a bar of 0.30 and 0.82 for predicting no change", "least_change_taken_as_resolved": "0.45 eV"}}}, "warnings": ["Nothing tests how far the two crystals would react in time, or whether this interface could be grown. Other faces, endings or oxygen contents can give very different values."], "caution": "Some of these results are doubtful; see the notes after them.", "substrate": {"formula": "CoGa3", "space_group": "P4_2/mnm", "lattice_lengths_A": [6.161, 6.161, 6.355], "face": "(001)", "cells_in_the_ending": 1, "outer_planes_before_relaxing": "Co₂Ga₂, Ga₄ at 1.6 Å", "on_the_relaxed_bare_face": "each element's outermost atom lies at a depth of 0.0 Å for Ga and 0.4 Å for Co", "bare_work_function_eV": 4.69}, "film": {"formula": "PdSi", "space_group": "Pnma", "lattice_lengths_A": [5.599, 3.411, 6.148], "face": "(101)", "cells_in_the_ending": 1, "outer_planes_before_relaxing": "Pd₂Si, Si at 0.9 Å, Si at 1.7 Å, Pd₂Si at 2.5 Å", "on_the_relaxed_bare_face": "each element's outermost atom lies at a depth of 0.0 Å for Pd and 0.1 Å for Si", "note": "The lattice lengths are the unstrained crystal's, and the bare levels the strained film's.", "bare_work_function_eV": 4.85}, "fit": "4 cells of PdSi(101) on 3 of CoGa₃(001), with [11-1] along [110], in 113.9 Å² and 192 atoms; the film is strained by +4.5% and −4.0% in the plane and +0.1% along its normal", "values": {"work_of_separation_J_per_m2": 2.67, "shortest_distance_across_A": 2.28, "contact_potential_eV": 0.16}, "standard_errors": {}, "definitions": {"work_of_separation_J_per_m2": "The energy to part the interface into two relaxed slabs, with the film still strained.", "shortest_distance_across_A": "The shortest distance between an atom of the substrate and one of the film.", "contact_potential_eV": "The film's work function less the substrate's, on the bare faces that join."}, "search": ["the learned potential PET-MAD, with D3's dispersion, relaxed 48 placings of 3 pairs of endings, and has a work of separation of 2.85 J/m² for this one", "CoGa₃ ends, before relaxing and in one cell of its face, in Co₂Ga₂, Ga₄ at 1.6 Å", "PdSi ends, before relaxing and in one cell of its face, in Pd₂Si, Si at 0.9 Å, Si at 1.7 Å, Pd₂Si at 2.5 Å"], "other_endings": ["in the same DFT with CoGa₃ ending in Ga₂, Co₂Ga₂ at 1.6 Å (the cut goes through a plane of Ga₄, and leaves it partly filled, with Ga₂), which ranks 0.41 J/m² behind: contact potential +0.58 eV and work of separation 2.20 J/m², with a bare work function of 4.26 eV for CoGa₃ and Si–Co nearest across (its joined cell's furthest atom, of Ga, moved 2.05 Å; less sure, for a rearranged joined cell and a rearranged bare slab)", "in the same DFT with CoGa₃ ending in Ga₄, Co₂Ga₂ at 1.6 Å, which ranks 0.42 J/m² behind: contact potential +0.60 eV and work of separation 2.18 J/m², with a bare work function of 4.25 eV for CoGa₃ and Pd–Ga nearest across (its joined cell's furthest atom, of Ga, moved 0.39 Å)"], "bonding": "shortest distance across 2.28 Å (Si–Co, the film's atom first); contacts within 1.17 times their covalent radii and 0.7 Å of both atoms' shortest: Si–Co 7.0 per nm² at 2.28–2.47 Å, Pd–Ga 10.5 per nm² at 2.51–2.94 Å, Pd–Co 7.0 per nm² at 2.52–2.99 Å, Si–Ga 6.1 per nm² at 2.55–2.69 Å", "structure": {"cell_A": [[6.161, 6.161, 0.0], [-12.322, 6.161, 0.0], [0.0, 0.0, 38.4]], "symbols": "Ga Ga Ga Ga Co Co Ga Ga Ga Ga Ga Ga Co Co Ga Ga Ga Ga Ga Ga Co Co Ga Ga Ga Ga Ga Ga Co Co Ga Ga Ga Ga Ga Ga Co Co Ga Ga Ga Ga Ga Ga Co Co Ga Ga Ga Ga Ga Ga Co Co Ga Ga Ga Ga Ga Ga Co Co Ga Ga Ga Ga Ga Ga Co Co Ga Ga Ga Ga Ga Ga Co Co Ga Ga Ga Ga Ga Ga Co Co Ga Ga Ga Ga Ga Ga Co Co Ga Ga Pd Pd Si Si Si Si Pd Pd Pd Pd Si Si Si Si Pd Pd Pd Pd Si Si Si Si Pd Pd Pd Pd Si Si Si Si Pd Pd Pd Pd Si Si Si Si Pd Pd Pd Pd Si Si Si Si Pd Pd Pd Pd Si Si Si Si Pd Pd Pd Pd Si Si Si Si Pd Pd Pd Pd Si Si Si Si Pd Pd Pd Pd Si Si Si Si Pd Pd Pd Pd Si Si Si Si Pd Pd Pd Pd Si Si Si Si Pd Pd", "substrate_atoms": 96, "positions_from_the_learned_potential_A": [[-5.32, 11.49, 7.52], [-0.85, 7.0, 7.51], [-8.16, 4.17, 7.5], [-4.17, 8.15, 7.52], [-2.14, 8.29, 8.92], [-4.02, 10.18, 8.93], [-6.16, 9.24, 8.86], [-3.07, 6.16, 8.86], [-4.03, 8.29, 10.46], [-2.12, 10.19, 10.46], [-0.95, 7.11, 10.59], [-5.22, 11.38, 10.59], [-7.12, 5.2, 12.13], [-5.2, 7.12, 12.13], [-6.16, 9.24, 12.13], [-3.08, 6.16, 12.13], [-5.21, 11.38, 13.68], [-0.95, 7.12, 13.66], [-2.16, 10.25, 13.79], [-4.04, 8.33, 13.77], [-2.14, 8.36, 15.27], [-4.03, 10.22, 15.36], [-6.15, 9.21, 15.4], [-3.11, 6.21, 15.34], [-4.01, 8.31, 16.85], [-2.09, 10.16, 17.03], [-0.95, 7.21, 16.86], [-5.14, 11.3, 17.14], [-7.12, 5.24, 18.7], [-5.16, 7.16, 18.46], [-6.09, 9.25, 18.8], [-3.07, 6.0, 18.59], [0.85, 5.33, 7.52], [-7.01, 7.0, 7.51], [4.17, 4.17, 7.5], [-10.33, 8.15, 7.52], [-8.3, 8.29, 8.92], [2.14, 4.02, 8.93], [-0.0, 3.08, 8.86], [-9.23, 6.16, 8.86], [-10.19, 8.29, 10.46], [-8.28, 10.19, 10.46], [-7.11, 7.11, 10.59], [0.95, 5.21, 10.59], [5.2, 5.2, 12.13], [0.96, 0.96, 12.13], [0.0, 3.08, 12.13], [-9.24, 6.16, 12.13], [0.95, 5.2, 13.64], [-7.12, 7.1, 13.67], [-8.26, 10.14, 13.78], [-10.14, 8.22, 13.78], [-8.27, 8.24, 15.37], [2.15, 3.97, 15.25], [0.03, 2.99, 15.27], [-9.23, 6.15, 15.47], [2.04, 2.18, 16.98], [-8.3, 10.16, 16.81], [-7.15, 7.18, 17.18], [0.94, 5.16, 16.77], [-7.12, 11.3, 18.37], [0.81, 0.93, 18.6], [-0.41, 2.97, 18.76], [-9.29, 6.33, 18.66], [-5.32, 5.33, 7.52], [-0.85, 0.84, 7.51], [-1.99, 4.17, 7.5], [1.99, 8.15, 7.52], [-2.14, 2.13, 8.92], [-4.02, 4.02, 8.93], [-0.0, 9.24, 8.86], [3.09, 6.16, 8.86], [-4.03, 2.13, 10.46], [-2.12, 4.03, 10.46], [-0.95, 0.95, 10.59], [-5.22, 5.21, 10.59], [-0.96, 5.2, 12.13], [0.96, 7.12, 12.13], [0.0, 9.24, 12.13], [3.08, 6.16, 12.13], [-5.22, 5.24, 13.63], [-0.95, 0.93, 13.62], [-2.14, 4.04, 13.77], [-4.04, 2.15, 13.77], [-2.12, 2.11, 15.24], [-4.05, 4.08, 15.28], [-6.19, 3.18, 15.32], [3.1, 6.13, 15.3], [-4.03, 2.16, 16.74], [-2.09, 4.03, 16.7], [-0.93, 0.95, 16.94], [-5.24, 5.19, 17.06], [-0.9, 5.29, 18.18], [0.94, 7.04, 18.19], [-5.8, 3.15, 18.75], [3.14, 6.35, 18.49], [-4.4, 11.12, 30.89], [-7.5, 8.04, 30.9], [-5.2, 8.84, 30.83], [-9.77, 7.22, 30.29], [-8.83, 4.58, 29.35], [-4.07, 7.49, 28.78], [-4.91, 9.8, 28.45], [-8.03, 6.76, 28.41], [-5.75, 7.58, 26.89], [-8.87, 4.49, 26.89], [-9.72, 6.88, 26.64], [-4.95, 9.84, 26.07], [-4.05, 7.19, 25.2], [-8.57, 5.5, 24.63], [-9.3, 7.86, 24.37], [-3.32, 9.44, 24.33], [-10.2, 5.68, 22.73], [-4.18, 7.24, 22.73], [-4.93, 9.6, 22.31], [-9.31, 7.88, 21.94], [-8.37, 5.28, 20.87], [-4.08, 8.21, 20.21], [-4.53, 10.82, 20.17], [-7.65, 7.64, 20.2], [4.84, 6.5, 30.89], [1.74, 3.42, 30.9], [4.04, 4.21, 30.83], [-0.53, 2.6, 30.29], [-11.91, 6.12, 29.35], [-7.15, 9.03, 28.78], [4.33, 5.18, 28.45], [1.21, 2.14, 28.41], [-8.83, 9.12, 26.89], [-11.95, 6.03, 26.89], [-0.48, 2.25, 26.64], [4.29, 5.22, 26.07], [-7.13, 8.73, 25.2], [0.77, 0.9, 24.65], [-0.09, 3.32, 24.39], [-6.3, 10.99, 24.33], [-0.87, 1.14, 22.88], [-7.13, 8.78, 22.78], [4.39, 5.02, 22.42], [-0.01, 3.37, 21.95], [-11.48, 6.92, 20.9], [-8.21, 10.14, 20.05], [4.68, 6.44, 20.45], [1.86, 3.0, 20.22], [1.76, 8.04, 30.89], [-1.34, 4.96, 30.9], [0.96, 5.76, 30.83], [-3.61, 4.14, 30.29], [-2.67, 1.5, 29.35], [2.09, 4.41, 28.78], [1.25, 6.72, 28.45], [-1.87, 3.68, 28.41], [0.41, 4.5, 26.89], [-2.71, 1.41, 26.89], [-3.56, 3.79, 26.64], [1.21, 6.76, 26.07], [2.11, 4.11, 25.2], [-2.32, 2.46, 24.66], [-3.28, 4.86, 24.42], [2.98, 6.34, 24.36], [-4.04, 2.52, 22.96], [2.2, 4.06, 22.84], [1.23, 6.38, 22.62], [-3.31, 4.79, 22.04], [-2.33, 2.36, 21.2], [0.98, 5.17, 19.57], [1.71, 7.43, 20.58], [-1.55, 4.52, 20.5], [-1.32, 9.58, 30.89], [-4.42, 6.5, 30.9], [-2.12, 7.3, 30.83], [-6.69, 5.68, 30.29], [-5.75, 3.04, 29.35], [-0.99, 5.95, 28.78], [-1.83, 8.26, 28.45], [-4.95, 5.22, 28.41], [-2.67, 6.04, 26.89], [-5.79, 2.95, 26.89], [-6.64, 5.33, 26.64], [-1.87, 8.3, 26.07], [-0.97, 5.65, 25.2], [-5.51, 4.01, 24.62], [-6.33, 6.38, 24.38], [-0.21, 7.94, 24.36], [-7.27, 4.12, 22.83], [-1.07, 5.75, 22.87], [-1.93, 8.02, 22.43], [-6.43, 6.43, 21.95], [-5.53, 3.49, 21.26], [-0.78, 6.95, 19.8], [-1.79, 9.1, 20.26], [-4.8, 5.59, 20.43]], "relaxed_positions_A": [[-5.32, 11.49, 7.52], [-0.85, 7.0, 7.51], [-8.16, 4.17, 7.5], [-4.17, 8.15, 7.52], [-2.14, 8.29, 8.92], [-4.02, 10.18, 8.93], [-6.16, 9.24, 8.86], [-3.07, 6.16, 8.86], [-4.03, 8.29, 10.46], [-2.12, 10.19, 10.46], [-0.95, 7.11, 10.59], [-5.22, 11.38, 10.59], [-7.12, 5.2, 12.13], [-5.2, 7.12, 12.13], [-6.16, 9.24, 12.13], [-3.08, 6.16, 12.13], [-5.21, 11.38, 13.69], [-0.94, 7.11, 13.68], [-2.17, 10.25, 13.79], [-4.04, 8.34, 13.77], [-2.15, 8.36, 15.28], [-4.04, 10.22, 15.37], [-6.16, 9.24, 15.44], [-3.15, 6.22, 15.39], [-4.0, 8.33, 16.87], [-2.09, 10.19, 17.01], [-0.96, 7.23, 16.87], [-5.13, 11.3, 17.16], [-7.14, 5.23, 18.67], [-5.13, 7.2, 18.48], [-6.04, 9.29, 18.87], [-3.04, 6.05, 18.63], [0.85, 5.33, 7.52], [-7.01, 7.0, 7.51], [4.17, 4.17, 7.5], [-10.33, 8.15, 7.52], [-8.3, 8.29, 8.92], [2.14, 4.02, 8.93], [-0.0, 3.08, 8.86], [-9.23, 6.16, 8.86], [-10.19, 8.29, 10.46], [-8.28, 10.19, 10.46], [-7.11, 7.11, 10.59], [0.95, 5.21, 10.59], [5.2, 5.2, 12.13], [0.96, 0.96, 12.13], [0.0, 3.08, 12.13], [-9.24, 6.16, 12.13], [0.94, 5.21, 13.66], [-7.11, 7.1, 13.68], [-8.27, 10.13, 13.76], [-10.14, 8.22, 13.79], [-8.26, 8.24, 15.39], [2.15, 3.97, 15.25], [0.03, 2.97, 15.3], [-9.22, 6.15, 15.49], [2.05, 2.15, 16.97], [-8.34, 10.15, 16.83], [-7.14, 7.2, 17.22], [0.94, 5.16, 16.77], [-7.16, 11.3, 18.35], [0.81, 0.93, 18.58], [-0.38, 2.98, 18.75], [-9.28, 6.35, 18.68], [-5.32, 5.33, 7.52], [-0.85, 0.84, 7.51], [-1.99, 4.17, 7.5], [1.99, 8.15, 7.52], [-2.14, 2.13, 8.92], [-4.02, 4.02, 8.93], [-0.0, 9.24, 8.86], [3.09, 6.16, 8.86], [-4.03, 2.13, 10.46], [-2.12, 4.03, 10.46], [-0.95, 0.95, 10.59], [-5.22, 5.21, 10.59], [-0.96, 5.2, 12.13], [0.96, 7.12, 12.13], [0.0, 9.24, 12.13], [3.08, 6.16, 12.13], [-5.21, 5.23, 13.63], [-0.95, 0.94, 13.62], [-2.15, 4.04, 13.76], [-4.05, 2.15, 13.78], [-2.12, 2.11, 15.25], [-4.06, 4.08, 15.3], [-6.22, 3.23, 15.34], [3.13, 6.11, 15.34], [-4.05, 2.16, 16.72], [-2.1, 4.03, 16.71], [-0.95, 0.96, 16.98], [-5.21, 5.19, 17.14], [-0.9, 5.29, 18.16], [0.94, 7.04, 18.19], [-5.87, 3.12, 18.79], [3.13, 6.37, 18.53], [-4.39, 11.13, 30.96], [-7.48, 8.05, 30.96], [-5.19, 8.85, 30.89], [-9.75, 7.23, 30.36], [-8.82, 4.59, 29.42], [-4.05, 7.5, 28.84], [-4.9, 9.81, 28.51], [-8.02, 6.77, 28.48], [-5.74, 7.59, 26.96], [-8.86, 4.5, 26.96], [-9.71, 6.89, 26.71], [-4.94, 9.86, 26.13], [-4.03, 7.2, 25.26], [-8.55, 5.51, 24.65], [-9.3, 7.87, 24.42], [-3.31, 9.46, 24.39], [-10.21, 5.76, 22.76], [-4.2, 7.27, 22.78], [-4.92, 9.65, 22.36], [-9.26, 7.96, 21.97], [-8.3, 5.25, 20.86], [-4.1, 8.21, 20.27], [-4.45, 10.84, 20.22], [-7.56, 7.6, 20.24], [4.85, 6.51, 30.96], [1.76, 3.43, 30.96], [4.05, 4.23, 30.89], [-0.51, 2.61, 30.36], [-11.9, 6.13, 29.42], [-7.13, 9.04, 28.84], [4.34, 5.19, 28.51], [1.22, 2.15, 28.48], [-8.82, 9.13, 26.96], [-11.94, 6.04, 26.96], [-0.47, 2.27, 26.71], [4.3, 5.24, 26.13], [-7.11, 8.74, 25.26], [0.77, 0.92, 24.68], [-0.1, 3.31, 24.44], [-6.3, 10.99, 24.39], [-0.85, 1.1, 22.91], [-7.07, 8.75, 22.85], [4.4, 4.93, 22.47], [-0.01, 3.32, 22.0], [-11.48, 6.94, 20.88], [-8.23, 10.06, 19.93], [4.68, 6.31, 20.52], [1.83, 3.02, 20.26], [1.77, 8.05, 30.96], [-1.32, 4.97, 30.96], [0.97, 5.77, 30.89], [-3.59, 4.15, 30.36], [-2.66, 1.51, 29.42], [2.11, 4.42, 28.84], [1.26, 6.73, 28.51], [-1.86, 3.69, 28.48], [0.42, 4.51, 26.96], [-2.7, 1.42, 26.96], [-3.55, 3.81, 26.71], [1.22, 6.78, 26.13], [2.13, 4.12, 25.26], [-2.33, 2.47, 24.69], [-3.27, 4.86, 24.45], [2.98, 6.35, 24.43], [-4.05, 2.52, 22.98], [2.17, 4.1, 22.89], [1.23, 6.39, 22.67], [-3.3, 4.82, 22.05], [-2.33, 2.3, 21.19], [0.96, 5.17, 19.55], [1.68, 7.43, 20.59], [-1.52, 4.48, 20.53], [-1.31, 9.59, 30.96], [-4.4, 6.51, 30.96], [-2.11, 7.31, 30.89], [-6.67, 5.69, 30.36], [-5.74, 3.05, 29.42], [-0.97, 5.96, 28.84], [-1.82, 8.27, 28.51], [-4.94, 5.23, 28.48], [-2.66, 6.05, 26.96], [-5.78, 2.96, 26.96], [-6.63, 5.35, 26.71], [-1.86, 8.32, 26.13], [-0.95, 5.66, 25.26], [-5.49, 3.99, 24.67], [-6.3, 6.36, 24.45], [-0.2, 7.92, 24.42], [-7.25, 4.11, 22.87], [-1.06, 5.76, 22.92], [-1.93, 8.0, 22.52], [-6.4, 6.4, 22.03], [-5.51, 3.49, 21.29], [-0.79, 6.9, 19.83], [-1.79, 9.04, 20.34], [-4.83, 5.58, 20.4]], "largest_force_eV_per_A": 0.026}, "notes_on_the_results": {"warnings": ["The joined cell has rearranged, moving an atom of Si in PdSi by 1.8 Å, and another search could end elsewhere."]}, "run_times": ["structure search with the learned potential PET-MAD and D3 (192 atoms): 499 s on 16 vCPUs (AMD EPYC).", "r²SCAN+rVV10 relaxation of a slab in our DFT code, 7 runs (96 to 192 atoms): 178 to 1,839 s each on 16 vCPUs (Intel Xeon).", "r²SCAN+rVV10 single point of a slab in our DFT code, 3 runs (192 atoms): 298 to 578 s each on 60 vCPUs (AMD EPYC, Intel Xeon).", "r²SCAN+rVV10 single point of a slab in our DFT code, 4 runs (96 atoms): 221 to 367 s each on 16 vCPUs (Intel Xeon)."]}